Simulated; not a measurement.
{"formula": "AgCrP2S6", "space_group": "P2/c", "property": "surface energy and band edges", "of": {"face": "(0 1 0)", "termination": "Ag, with 2 S at 0.43 Å beneath it as cut"}, "method": {"name": "r²SCAN+rVV10 on a slab, with HSE06 for the band edges that are marked so", "program": "dft", "known_error": "Magnets with a gap are untested, and on ten faces of other crystals ionisation energies were on average 0.8 eV too low in r²SCAN and 0.4 eV off in HSE06, and up to 1.7 and 1.1 too low."}, "notes": ["The slab was started in the crystal's magnetic order, and no other was tried at the face.", "Layers, chains or molecules can stay where the learned potential left them, with forces under the limit, so the outer atoms' moves are unsure.", "The moments are sizes, for each element's outermost atoms, however deep those lie. Each is within a sphere whose radius is about 0.4 of its atom's shortest bond, so a change in that bond at the face changes the value by that alone.", "The cut breaks 10.5 Ag–S (2.69 Å) and 5.2 Ag–Ag (3.22 Å) bonds per nm², for the two new faces together.", "The slab's atoms weren't shaken in DFT, so any distortion that orders the orbitals at the face may have been missed. In our tests with a U on six faces whose ions have a choice of orbitals, shaking lowered two surface energies, by 12 and 23%.", "The slab is bare and stoichiometric. A learned potential (PET-OMat) chose its cut and starting positions, from which r²SCAN+rVV10 relaxed it, with its middle held. A reconstruction may have been missed.", "The remaining notes are on the crystal's structure and ground state.", "Without a U, the gap in r²SCAN+rVV10 of a compound with moments on an open d shell can be several times too narrow.", "r²SCAN+rVV10 can choose the wrong magnetic order, or give one to a crystal that really has none."], "structure": {"cell": {"a": 6.763, "b": 10.6, "c": 5.877, "beta": 105.81}, "sites": [["Ag", "2e", 0, 0.0626, 0.25], ["Cr", "2e", 0, 0.4217, 0.25], ["P", "4g", 0.1695, 0.2536, 0.797], ["S", "4g", 0.2282, 0.4232, 0.9913], ["S", "4g", 0.2375, 0.2696, 0.4824], ["S", "4g", 0.2847, 0.1033, 0.9817]], "relaxed_in": "r²SCAN+rVV10", "starting_structure": "a measured one from the Crystallography Open Database", "slab": {"atoms": 80, "thickness_A": 42.4, "surface_cell": {"a": 5.88, "b": 6.76, "gamma": 105.8}}}, "values": {"surface_energy_J_per_m2": 0.4, "ionisation_energy_eV": 5.8, "electron_affinity_eV": 4.32, "ionisation_energy_hse06_eV": 6.23, "electron_affinity_hse06_eV": 3.99, "gap_at_face_eV": 1.49, "tensile_surface_stress_averaged_over_directions_N_per_m": 0.2, "outer_atoms_move_out_from_slab_middle_A": {"Ag": -0.51}, "moment_within_spheres_of_topmost_atoms_μB": {"Cr": 2.71}, "their_moment_within_spheres_in_the_crystal_μB": {"Cr": 2.7}}, "ground_state": {"method": "r²SCAN+rVV10", "program": "dft", "energy_above_hull_meV_per_atom": 0, "magnetic_order": "antiferromagnetic"}, "run_times": {"this_property": ["The learned potential PET-OMat, first guess at the structure, which DFT may not use (40 atoms): 9 s on 4 vCPUs (AMD EPYC).", "The learned potential PET-OMat, screening and relaxations of candidate slabs, 3 runs: from 93 s (at most 96 atoms, 1 face) to 17 min (at most 200 atoms, 12 faces) on 16 vCPUs (AMD EPYC), summing to 22 min.", "r²SCAN+rVV10 relaxation in a fixed cell, 4 runs (spin-polarised, cell with vacuum): from 33 s (40 atoms, 9 k-points, 6 steps) to 68 s (80 atoms, 9 k-points, 2 steps) on 16 vCPUs (AMD EPYC), summing to 3.4 min.", "r²SCAN+rVV10 single point, 8 runs (spin-polarised): from 18 s (40 atoms, 16 k-points) to 76 s (120 atoms, 4 k-points, cell with vacuum) on 16 vCPUs (AMD EPYC), summing to 5.0 min.", "r²SCAN+rVV10 single point with band energies, 3 runs (spin-polarised): from 13 s (40 atoms, 10 k-points, bands at 1 k-point) to 3.1 min (80 atoms, 12 k-points, bands at 29 k-points, cell with vacuum) on 16 vCPUs (AMD EPYC), summing to 6.3 min.", "HSE06 single point with band energies (40 atoms, 10 k-points, bands at 6 k-points, spin-polarised): 86 s on 32 vCPUs (AMD EPYC).", "HSE06 single point (80 atoms, 3 k-points, spin-polarised, cell with vacuum): 32 min on 32 vCPUs (AMD EPYC).", "HSE06 single point (40 atoms, 6 k-points, spin-polarised, cell with vacuum): 28 min on 16 vCPUs (AMD EPYC).", "Together these used 35 vCPU-hours.", "These runs were for 2 cuts of its faces together."]}}